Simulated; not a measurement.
{"formula": "K6PbI8", "space_group": "Fm-3m", "property": "electric field gradients and quadrupole couplings", "method": {"name": "r²SCAN+rVV10", "program": "dft", "known_error": "In our tests on 74 crystals, 83 quadrupole couplings of various elements lay typically 10% from the measured ones, and within 25% four times in five, though small ones can be far off."}, "notes": ["The gradients are for atoms at rest. Vzz is the tensor's principal value of largest size. A coupling is the size of eQVzz/h, for the isotope's tabulated quadrupole moment Q (Stone, IAEA, INDC(NDS)-0833, 2021). A site's number counts its element's sites in the structure's order.", "Spin–orbit coupling is left out, which can move the gradients at and beside Pb and I. In our tests it moved some heavy elements' by next to nothing, and Bi's in Bi₂Se₃ by over half.", "The remaining notes are on the crystal's structure and ground state.", "Without spin–orbit coupling, the gap in r²SCAN+rVV10 of a halide of Tl or Pb is typically about 10% too narrow.", "With spin–orbit coupling a gap in r²SCAN+rVV10 is usually too narrow, so it needn't be nearer the real one than the gap without."], "structure": {"cell": {"a": 13.938}, "sites": [["K", "24d", 0, 0.25, 0.25], ["Pb", "4a", 0, 0, 0], ["I", "8c", 0.25, 0.25, 0.25], ["I", "24e", 0.2338, 0, 0]], "relaxed_in": "r²SCAN+rVV10", "starting_structure": "a guess, made by putting other elements into another crystal's structure, and relaxing or resizing it with learned potentials"}, "values": {"sites": {"K": {"Vzz_1e21_V_per_m2": 0.37, "asymmetry": 0.57, "isotope": "39K", "quadrupole_coupling_size_MHz": 0.547, "highest_NQR_line_MHz": 0.288}, "Pb": {"Vzz_1e21_V_per_m2": 0.0}, "I1": {"Vzz_1e21_V_per_m2": 0.0}, "I2": {"Vzz_1e21_V_per_m2": 13.7, "asymmetry": 0.0, "Vzz_axis": "along ⟨100⟩ (towards a neighbouring Pb)", "isotope": "127I", "quadrupole_coupling_size_MHz": 229, "highest_NQR_line_MHz": 68.6}}}, "ground_state": {"method": "r²SCAN+rVV10", "program": "dft", "energy_above_hull_meV_per_atom": 6, "magnetic_order": "none"}, "notes_on_the_results": {"notes": ["By Löwdin's projections, I2's p orbital along the axis of Vzz holds 1.77 electrons, and the two across it 1.91 each on average. These counts move charge from anions to cations, so they compare only between sites with like neighbours, and to about 0.03 electron. In our tests an imbalance of under 0.2 electron followed the gradient poorly."]}, "run_times": {"this_property": ["r²SCAN+rVV10 single point with electric field gradients (15 atoms, 4×4×4 k-mesh): 34 s on 4 vCPUs (Intel Xeon).", "r²SCAN+rVV10 single point (15 atoms, 4×4×4 k-mesh): 39 s on 4 vCPUs (Intel Xeon).", "Together these used 4.9 vCPU-minutes."]}}